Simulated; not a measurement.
{"material": "amorphous SiO₂/largely crystalline HfO₂ with an oxide layer of 50% Eu and 50% Zr", "family": "dipole layers between amorphous silica and largely crystalline hafnia", "design": {"dopant": "Zr", "codopant": "Eu", "share": 50}, "added_cations_1e14_per_cm2": {"Eu": 3.63, "Zr": 3.63}, "method": "Learned potentials made this structure. NEP89 quenched the two films, and PET-MAD relaxed them, and then, with every mass set to 25 u, melted the middle of the stack at 5000 K, held it at 3200 K for 4.5 ps, cooled it to 1400 K in 9 ps and then to 100 K, and relaxed it. r²SCAN in VASP at 420 eV (PAW, Γ point, dipole correction) then relaxed it for up to 12 steps, towards 0.12 eV/Å. Atoms tagged 0 stayed where the potentials put them, and those tagged 2 moved as one body. A threshold shift is the vacuum step of a blank, which is the same stack with a layer of HfO₂, less this stack's. The learned potential is poor for open 4f shells, so it melted Y in place of Eu, and only the DFT relaxation tells the two apart. There Eu is trivalent, with its 4f electrons held in the core, so their levels are left out of the gap. Our DFT code has no PAW file of Eu, Gd or Yb with 4f in the core, so VASP calculated these cells. The undoped ones are our DFT code's.", "check_against_measurements": "This method missed its check: for six elements, differences between mean shifts were 0.32 V off, where 0.25 was allowed and predicting no change gives 0.44. That supports a large change's direction, and not its size. The other quantities are unchecked. No measured shift was compared for Eu. No measured shift was compared for Zr.", "limits": "There is no silicon channel, gate metal or fixed charge, and the layer was put at the interface by hand. The potentials have no explicit long-range electrostatics. PET-MAD's energies favour large dipoles more than r²SCAN's do, so it probably exaggerates differences between layers. The slab's free faces can set its gap. The melt's height is fixed by an assumed volume for each oxide, which the added thickness mostly repeats.", "note": "This is one small glass. Its step scatters from glass to glass by 0.6 to 1.2 V, depending on the layer, so only the mean of many is a prediction. A state's shares are of its weight inside VASP's PAW spheres, and another division would give other shares.", "zero_of_the_shifts": "The blank only adds HfO₂ to HfO₂, which should shift nothing, yet its vacuum step lies 0.26 ± 0.05 V from that of the stack with no layer, for an unknown cause. So the zero of these shifts is unsure by about that much, and those from the blank were mostly more negative than the measured ones.", "threshold_shift_of_all_cells_V": {"mean": -0.274, "standard_error": 0.07, "cells": 127, "mean_from_the_stack_with_no_layer": -0.013}, "r2SCAN": {"vacuum_step_hafnia_less_silica_eV": 1.025, "slab_gap_eV": 2.27, "highest_filled_state_shares": {"O": 0.94, "Si": 0.0, "Hf": 0.06, "Eu": 0.0, "Zr": 0.0}, "lowest_empty_state_shares": {"O": 0.11, "Si": 0.02, "Hf": 0.03, "Eu": 0.01, "Zr": 0.84}, "threshold_shift_V": -2.72, "largest_force_left_eV_per_angstrom": 0.09, "dopants": {"Eu": {"effective_coordination_number": 5.14, "oxygen_bond_angstrom": 2.314, "share_of_its_oxygens_on_Si": 0.47, "share_of_its_oxygens_on_Hf": 0.63}, "Zr": {"effective_coordination_number": 5.38, "oxygen_bond_angstrom": 2.104, "share_of_its_oxygens_on_Si": 0.29, "share_of_its_oxygens_on_Hf": 0.76}}, "Si_O_Si_bridges": 43, "oxygens_on_one_Si": 11, "O_O_bonds": 0}, "structure_from_the_learned_potentials": {"cell_angstrom": [10.5, 10.5, 29.0], "elements": "O O O O O Si Si O O O O O O O Si O O Si O O O Si Si Si Si O O Si O O O Si O Si O O O O O O O Si O O O Si O Si O O Si Si O O Si O Si O O Si Si O O O Si O Si O O Si O Si O O O O Hf Hf O Hf Hf O O O O O O O O Hf O O Hf Hf O Hf O Hf Hf O O O Hf O Hf Hf O Hf O Hf O O O O Hf O Hf Hf O Hf O Hf O Hf O O O O O O O O O O O O O O O Hf Hf Hf O O Eu Eu O O O Zr O O O Eu O O O O Eu O Zr Zr O O O Zr", "tags": "0001000011000001111000010111010011111001001001101011111011010011100111102112122122111112222121222111112112221121221212221112111222121122212121121111111111111111111111", "positions_angstrom": [[8.595, 2.858, 5.074], [7.49, 2.323, 7.385], [4.572, 2.184, 7.669], [5.763, 8.044, 11.929], [8.938, 7.068, 8.326], [7.246, 3.088, 5.976], [4.482, 1.883, 6.08], [7.182, 4.684, 6.258], [5.314, 4.713, 12.062], [4.956, 9.902, 9.85], [0.291, 10.341, 7.739], [3.583, 8.041, 5.622], [9.866, 8.601, 6.033], [5.073, 6.066, 6.187], [10.054, 2.414, 5.677], [10.197, 4.723, 11.478], [2.037, 5.71, 12.347], [4.213, 2.915, 9.216], [3.235, 2.154, 10.367], [5.875, 2.416, 5.396], [7.478, 7.368, 6.224], [3.532, 6.531, 6.226], [8.811, 2.454, 8.307], [5.63, 8.499, 10.388], [6.568, 6.095, 6.761], [8.917, 3.776, 9.247], [2.354, 9.369, 10.346], [2.653, 1.97, 11.929], [2.935, 6.519, 7.747], [3.643, 4.466, 9.308], [10.207, 0.818, 5.339], [3.209, 9.513, 6.21], [3.325, 3.008, 13.033], [10.073, 8.84, 11.566], [0.759, 9.676, 12.368], [1.123, 2.085, 12.397], [8.98, 1.146, 9.235], [2.65, 5.409, 5.413], [6.499, 6.269, 8.382], [5.697, 2.996, 9.951], [4.184, 0.282, 5.835], [2.167, 3.931, 5.954], [1.291, 5.806, 9.735], [8.343, 9.506, 7.851], [10.048, 2.59, 7.287], [7.685, 6.839, 9.303], [5.746, 2.445, 12.674], [9.527, 10.202, 8.749], [8.063, 5.905, 10.545], [0.786, 3.398, 5.25], [4.739, 3.765, 13.412], [2.351, 9.548, 11.972], [9.935, 9.374, 10.054], [4.295, 7.646, 9.849], [0.832, 5.9, 11.304], [2.064, 4.099, 7.588], [3.58, 9.09, 9.338], [0.466, 9.585, 15.422], [1.741, 9.798, 5.615], [8.809, 4.459, 10.696], [8.673, 8.107, 7.057], [3.147, 9.31, 7.812], [0.079, 7.308, 11.507], [4.63, 1.218, 15.353], [3.819, 0.552, 16.532], [3.262, 2.797, 5.549], [2.335, 5.307, 8.659], [7.103, 8.25, 9.82], [7.78, 3.568, 11.565], [6.184, 3.397, 11.431], [8.694, 8.981, 12.351], [0.245, 10.005, 6.149], [3.926, 2.718, 23.859], [2.643, 9.827, 19.713], [6.352, 6.485, 16.684], [1.484, 2.718, 23.92], [9.368, 1.06, 19.679], [2.633, 4.467, 23.494], [9.134, 7.967, 21.905], [3.648, 8.084, 19.753], [0.045, 6.216, 22.395], [9.174, 9.722, 23.855], [5.415, 4.439, 17.887], [10.358, 6.169, 20.258], [9.015, 1.092, 15.107], [5.247, 2.404, 20.17], [8.717, 6.039, 18.248], [9.174, 2.721, 23.858], [6.732, 2.719, 23.912], [2.632, 0.967, 23.493], [6.413, 0.969, 22.094], [7.29, 4.552, 19.668], [7.879, 4.468, 23.486], [9.231, 6.282, 16.28], [1.484, 9.715, 23.918], [0.047, 2.719, 22.389], [9.136, 0.975, 21.902], [9.141, 2.741, 16.603], [3.661, 1.002, 19.832], [9.782, 0.74, 17.657], [9.984, 8.197, 17.505], [2.248, 7.353, 18.623], [2.633, 7.966, 23.495], [0.086, 3.9, 17.857], [6.474, 6.191, 18.772], [5.295, 6.219, 22.385], [6.409, 4.469, 22.095], [7.88, 7.968, 23.487], [7.412, 0.788, 19.399], [4.799, 5.14, 16.098], [3.886, 0.969, 21.908], [0.645, 6.233, 15.632], [6.733, 6.22, 23.911], [3.926, 9.721, 23.865], [7.255, 8.268, 13.529], [3.884, 7.973, 21.908], [6.44, 9.661, 18.814], [7.882, 0.969, 23.485], [1.161, 0.968, 22.104], [0.048, 9.716, 22.388], [0.597, 2.892, 15.469], [9.384, 4.438, 19.637], [2.486, 2.383, 19.08], [5.295, 2.719, 22.386], [5.073, 8.188, 18.181], [3.771, 6.891, 16.069], [10.331, 2.716, 20.319], [1.159, 4.47, 22.108], [1.486, 6.216, 23.926], [3.929, 6.219, 23.862], [10.119, 9.712, 20.14], [6.734, 9.72, 23.913], [3.644, 9.446, 16.228], [5.126, 6.492, 20.184], [9.131, 4.475, 21.903], [3.882, 4.473, 21.905], [9.174, 6.218, 23.866], [2.939, 4.221, 16.327], [1.161, 7.963, 22.106], [6.482, 2.86, 18.684], [5.295, 9.72, 22.389], [1.805, 2.983, 17.374], [8.549, 2.817, 18.607], [6.411, 7.97, 22.096], [0.709, 0.992, 14.373], [1.654, 4.631, 14.473], [5.588, 7.126, 14.184], [8.723, 4.488, 15.719], [4.682, 0.71, 17.966], [5.376, 8.266, 16.08], [6.443, 9.715, 14.415], [7.545, 8.057, 19.382], [3.053, 8.31, 12.729], [6.572, 1.519, 14.76], [7.09, 9.485, 16.89], [7.107, 2.298, 16.714], [2.308, 1.177, 16.513], [8.454, 7.735, 15.071], [1.836, 7.965, 16.648], [5.636, 3.748, 14.777], [9.219, 9.78, 16.351], [4.213, 6.719, 12.726], [3.857, 5.16, 14.026], [3.072, 0.428, 12.392], [5.113, 9.752, 20.302], [9.561, 7.848, 19.531]]}, "structure_after_r2SCAN": {"cell_angstrom": [10.5, 10.5, 29.0], "elements": "O O O O O Si Si O O O O O O O Si O O Si O O O Si Si Si Si O O Si O O O Si O Si O O O O O O O Si O O O Si O Si O O Si Si O O Si O Si O O Si Si O O O Si O Si O O Si O Si O O O O Hf Hf O Hf Hf O O O O O O O O Hf O O Hf Hf O Hf O Hf Hf O O O Hf O Hf Hf O Hf O Hf O O O O Hf O Hf Hf O Hf O Hf O Hf O O O O O O O O O O O O O O O Hf Hf Hf O O Eu Eu O O O Zr O O O Eu O O O O Eu O Zr Zr O O O Zr", "tags": "0001000011000001111000010111010011111001001001101011111011010011100111102112122122111112222121222111112112221121221212221112111222121122212121121111111111111111111111", "positions_angstrom": [[8.595, 2.858, 5.074], [7.49, 2.323, 7.385], [4.572, 2.184, 7.669], [5.709, 7.798, 11.828], [8.938, 7.068, 8.326], [7.246, 3.088, 5.976], [4.482, 1.883, 6.08], [7.182, 4.684, 6.258], [5.226, 4.636, 12.02], [4.89, 9.85, 9.924], [0.291, 10.341, 7.739], [3.583, 8.041, 5.622], [9.866, 8.601, 6.033], [5.073, 6.066, 6.187], [10.054, 2.414, 5.677], [10.158, 4.682, 11.444], [1.99, 5.699, 12.258], [4.179, 2.896, 9.193], [3.166, 2.086, 10.237], [5.875, 2.416, 5.396], [7.478, 7.368, 6.224], [3.532, 6.531, 6.226], [8.811, 2.454, 8.307], [5.581, 8.412, 10.354], [6.568, 6.095, 6.761], [8.86, 3.788, 9.223], [2.273, 9.24, 10.289], [2.543, 1.869, 11.788], [2.935, 6.519, 7.747], [3.626, 4.461, 9.315], [10.207, 0.818, 5.339], [3.209, 9.513, 6.21], [3.218, 2.897, 12.873], [9.993, 8.783, 11.55], [0.711, 9.558, 12.347], [1.003, 1.96, 12.189], [8.985, 1.149, 9.226], [2.65, 5.409, 5.413], [6.499, 6.269, 8.382], [5.667, 2.983, 9.897], [4.184, 0.282, 5.835], [2.167, 3.931, 5.954], [1.237, 5.793, 9.676], [8.343, 9.506, 7.851], [10.048, 2.59, 7.287], [7.681, 6.851, 9.31], [5.655, 2.348, 12.561], [9.527, 10.202, 8.749], [8.034, 5.903, 10.547], [0.786, 3.398, 5.25], [4.608, 3.629, 13.331], [2.297, 9.451, 11.917], [9.899, 9.366, 10.048], [4.282, 7.59, 9.708], [0.773, 5.875, 11.243], [2.064, 4.099, 7.588], [3.544, 9.042, 9.333], [0.26, 9.406, 15.311], [1.741, 9.798, 5.615], [8.752, 4.441, 10.69], [8.673, 8.107, 7.057], [3.147, 9.31, 7.812], [-0.024, 7.252, 11.419], [4.426, 1.104, 15.162], [3.642, 0.415, 16.354], [3.262, 2.797, 5.549], [2.335, 5.307, 8.659], [7.075, 8.267, 9.786], [7.719, 3.553, 11.548], [6.124, 3.36, 11.392], [8.606, 8.9, 12.318], [0.245, 10.005, 6.149], [3.678, 2.497, 23.684], [2.48, 9.606, 19.296], [6.128, 6.31, 16.586], [1.236, 2.496, 23.744], [9.142, 0.858, 19.544], [2.386, 4.246, 23.318], [8.886, 7.746, 21.73], [3.447, 7.857, 19.598], [-0.203, 5.995, 22.22], [8.926, 9.501, 23.68], [5.233, 4.229, 17.743], [10.112, 5.956, 20.111], [8.863, 0.941, 14.998], [5.032, 2.176, 19.995], [8.478, 5.839, 18.145], [8.926, 2.5, 23.682], [6.484, 2.498, 23.737], [2.384, 0.746, 23.318], [6.165, 0.748, 21.919], [7.069, 4.325, 19.527], [7.632, 4.247, 23.311], [9.024, 6.13, 16.216], [1.236, 9.494, 23.743], [-0.201, 2.498, 22.214], [8.888, 0.754, 21.726], [8.959, 2.583, 16.5], [3.463, 0.779, 19.661], [9.628, 0.591, 17.529], [9.735, 8.019, 17.406], [2.082, 7.013, 18.537], [2.385, 7.744, 23.32], [-0.118, 3.727, 17.753], [6.276, 5.949, 18.642], [5.047, 5.998, 22.21], [6.161, 4.248, 21.92], [7.632, 7.747, 23.312], [7.2, 0.579, 19.206], [4.609, 4.974, 15.992], [3.638, 0.748, 21.732], [0.421, 6.129, 15.557], [6.485, 5.998, 23.735], [3.678, 9.5, 23.689], [7.148, 8.079, 13.432], [3.636, 7.752, 21.733], [6.199, 9.47, 18.653], [7.635, 0.748, 23.309], [0.914, 0.747, 21.928], [-0.2, 9.495, 22.213], [0.408, 2.764, 15.392], [9.157, 4.224, 19.524], [2.294, 2.166, 18.931], [5.048, 2.498, 22.211], [4.815, 8.052, 17.993], [3.575, 6.738, 15.827], [10.108, 2.5, 20.16], [0.912, 4.248, 21.932], [1.238, 5.995, 23.75], [3.681, 5.998, 23.686], [9.893, 9.511, 19.98], [6.486, 9.498, 23.738], [3.481, 9.318, 16.013], [4.918, 6.289, 20.003], [8.883, 4.254, 21.727], [3.634, 4.252, 21.73], [8.926, 5.997, 23.691], [2.751, 4.074, 16.252], [0.913, 7.742, 21.931], [6.281, 2.644, 18.539], [5.047, 9.499, 22.214], [1.599, 2.825, 17.275], [8.346, 2.616, 18.479], [6.163, 7.749, 21.921], [0.593, 0.839, 14.293], [1.442, 4.549, 14.424], [5.528, 6.918, 14.095], [8.574, 4.337, 15.609], [4.51, 0.555, 17.783], [5.187, 8.107, 15.938], [6.269, 9.505, 14.25], [7.276, 7.865, 19.211], [3.042, 8.244, 12.661], [6.452, 1.321, 14.61], [6.89, 9.332, 16.741], [6.942, 2.134, 16.581], [2.125, 1.039, 16.348], [8.284, 7.562, 14.978], [1.659, 7.853, 16.604], [5.487, 3.604, 14.701], [9.033, 9.621, 16.253], [4.111, 6.577, 12.716], [3.714, 4.982, 13.946], [3.01, 0.35, 12.256], [4.882, 9.551, 20.139], [9.281, 7.642, 19.445]]}, "run_times": ["melt and quench of 2 cells with the learned potential PET-MAD, 64 runs (166 atoms): 3,130 to 5,239 s each on 4 vCPUs (AMD EPYC, Intel Xeon).", "r²SCAN relaxation in VASP, 128 runs (166 atoms): 823 to 12,157 s each on 16 vCPUs (AMD EPYC, Intel Xeon).", "HSE06 single point in VASP, 4 runs (166 atoms): 1,653 to 2,322 s each on 16 vCPUs (AMD EPYC, Intel Xeon)."]}